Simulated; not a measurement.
{"formula": "C28H30N4O4", "space_group": "P-1", "property": "band gap", "method": {"name": "HSE06, without phonons or spin–orbit coupling, but for the values that name the coupling", "program": "dft", "known_error": ""}, "notes": ["Coordinates of k are in the reciprocal axes of the conventional cell."], "structure": {"cell": {"a": 6.881, "b": 9.062, "c": 9.724, "alpha": 80.67, "beta": 78.1, "gamma": 81.09}, "sites": [["C", "2i", -0.0067, 0.0365, 0.2396], ["C", "2i", 0.0448, 0.8777, 0.2509], ["C", "2i", 0.0982, 0.1174, 0.3072], ["C", "2i", 0.1579, 0.8964, 0.839], ["C", "2i", 0.1941, 0.1487, 0.8747], ["C", "2i", 0.2132, 0.7297, 0.8619], ["C", "2i", 0.2511, 0.9917, 0.8934], ["C", "2i", 0.24, 0.0416, 0.382], ["C", "2i", 0.2767, 0.8831, 0.3861], ["C", "2i", 0.301, 0.2515, 0.9299], ["C", "2i", 0.3109, 0.4608, 0.1992], ["C", "2i", 0.3016, 0.5651, 0.5358], ["C", "2i", 0.3495, 0.4096, 0.5569], ["C", "2i", 0.4533, 0.654, 0.4785], ["H", "2i", 0.0516, 0.5886, 0.2139], ["H", "2i", 0.0659, 0.2393, 0.2988], ["H", "2i", 0.0816, 0.6703, 0.8988], ["H", "2i", 0.1473, 0.6134, 0.5634], ["H", "2i", 0.3122, 0.699, 0.939], ["H", "2i", 0.2258, 0.3667, 0.9186], ["H", "2i", 0.2329, 0.3385, 0.6015], ["H", "2i", 0.3087, 0.2145, 0.0415], ["H", "2i", 0.3235, 0.0977, 0.4366], ["H", "2i", 0.3683, 0.9457, 0.9536], ["H", "2i", 0.2896, 0.6879, 0.7628], ["H", "2i", 0.375, 0.4808, 0.0856], ["H", "2i", 0.3688, 0.5351, 0.2548], ["H", "2i", 0.3619, 0.3443, 0.2383], ["H", "2i", 0.4549, 0.2513, 0.8708], ["O", "2i", 0.0994, 0.4796, 0.2241], ["O", "2i", 0.4175, 0.8113, 0.462], ["N", "2i", 0.047, 0.2117, 0.8073], ["N", "2i", 0.1884, 0.8043, 0.3221]], "relaxed_in": "r²SCAN+rVV10", "starting_structure": "a measured one from the Crystallography Open Database"}, "values": {"band_gap_eV": 3.54, "gap_type": "direct", "valence_top_at": "Γ", "conduction_bottom_at": "Γ", "least_direct_gap_eV": 3.54, "band_gap_with_spin_orbit_eV": 3.54}, "ground_state": {"method": "r²SCAN+rVV10", "program": "dft", "energy_above_hull_meV_per_atom": 179, "band_gap_eV": 2.78, "magnetic_order": "none"}, "notes_on_the_results": {"notes": ["The valence bands are as high at the zone-boundary point k = (0, 0.5, 0.5), to within 0.01 eV.", "Spin–orbit coupling doesn't change the gap in r²SCAN on this structure, and so is taken not to change HSE06's.", "The remaining notes are on the crystal's structure and ground state.", "Its volume ends 9% smaller than in the measured structure from which it began. The calculation leaves out thermal and zero-point expansion."]}, "run_times": {"this_property": ["HSE06 single point with band energies (66 atoms, 18 k-points, bands at 6 k-points): 52 s on 32 vCPUs (Intel Xeon).", "r²SCAN single point, 2 runs (66 atoms): 12 s (18 k-points) and 21 s (72 k-points) on 16 vCPUs (Intel Xeon).", "r²SCAN single point with band energies, 2 runs (66 atoms, 18 k-points): 18 s (bands at 23 k-points) and 56 s (bands at 77 k-points) on 16 vCPUs (Intel Xeon).", "r²SCAN+SOC single point with band energies (66 atoms, 18 k-points, with a search for the band edges over many further k-points): 60 s on 16 vCPUs (Intel Xeon).", "Together these used 72 vCPU-minutes.", "Of these, the runs added for a study of the band edges with spin–orbit coupling (methods run: r²SCAN, r²SCAN+SOC) used 45 vCPU-minutes.", "A calculation may also rest on runs that weren't added for it."]}}